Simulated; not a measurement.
{"formula": "C5H11GdO8", "space_group": "P2_1/m", "property": "orbital make-up of the electronic states", "method": {"name": "r²SCAN+rVV10, with Löwdin's projections of the states", "program": "our DFT code", "known_error": "In our tests on 61 crystals, our DFT code and VASP agreed within 0.05 eV on a centre and 1 point on a share nine times in ten, but another choice of orbitals often changes a share by 10 to 60% of itself, and typically moves a centre by 0.1 eV, or by 0.3 for an early metal's d and 0.7 for a metal's p."}, "notes": ["Our DFT code projects the states on free atoms' orbitals, made orthogonal by Löwdin's method, and our own script averages over energy, so counts and shares are approximate.", "A shell's centre is the mean energy of the middle 80% of its filled states, over all its element's atoms, and its marks are the means around their 10% and 90% points. Its count includes its share of the bonds, so a formally empty shell has one too.", "What a shell has below the lowest energy that is counted, as in the 2s bands of N, O and F, is left out, so its count can be short.", "r²SCAN puts Gd's filled 4f states about 3 eV too high, and its empty ones too low.", "Energies are from the valence-band top, and states are counted down to −12 eV. A shell may have gaps between its marks, so its centre is a mean and needn't be a level. Weight in a distant band can pull a mark far out, and the centre too.", "The shares of the highest filled and the lowest empty state are means over any states that are degenerate with them. Those within 0.3 eV can differ, since a flatter band nearby can outweigh that state.", "The rest of the states lies in shells that aren't named, such as most elements' outer s, or in no orbital, as between the atoms. Most metals' empty p shells aren't projected on, so their neighbours' counts and shares take in part of that weight.", "The d shell of Gd is wide enough to take in part of the neighbours' states, so its weight in the filled states can be too high.", "These states are calculated without spin–orbit coupling, which would split Gd 4f.", "The remaining notes are on the crystal's structure and ground state.", "The gap in r²SCAN+rVV10 is typically 20 to 30% too narrow, by our tests.", "r²SCAN+rVV10 can choose the wrong magnetic order, or give one to a crystal that really has none."], "caution": "The crystal's structure or ground state is in some doubt; see the notes after the results.", "values": {"filled_shells": {"Gd 5d": {"electrons_per_atom": 1.1, "centre_eV": -3.2, "lower_mark_eV": -6.3, "upper_mark_eV": -0.5}, "Gd 4f": {"electrons_per_atom": 7.1, "centre_eV": -1.93, "lower_mark_eV": -2.1, "upper_mark_eV": -1.5}, "H 1s": {"electrons_per_atom": 0.5, "centre_eV": -4.59, "lower_mark_eV": -7.8, "upper_mark_eV": -1.7}, "C 2p": {"electrons_per_atom": 2.3, "centre_eV": -4.25, "lower_mark_eV": -6.3, "upper_mark_eV": -1.9}, "O 2p": {"electrons_per_atom": 4.8, "centre_eV": -2.71, "lower_mark_eV": -6.7, "upper_mark_eV": -0.3}}, "shares_within_0.3_eV_of_the_valence_band_top_percent": {"O 2p": 84, "H 1s": 7, "C 2p": 4, "Gd 4f": 3, "Gd 5d": 1, "the rest": 2}, "shares_within_0.3_eV_of_the_conduction_band_bottom_percent": {"Gd 4f": 95, "C 2p": 2, "O 2p": 1, "Gd 5d": 1, "the rest": 1}, "shares_of_the_highest_filled_state_percent": {"O 2p": 78, "H 1s": 11, "C 2p": 4, "Gd 4f": 4, "the rest": 3}, "shares_of_the_lowest_empty_state_percent": {"Gd 4f": 88, "C 2p": 7, "O 2p": 3, "Gd 5d": 1, "the rest": 1}, "other_spins_edge_below_the_valence_band_top_eV": 0.11, "other_spins_edge_above_the_conduction_band_bottom_eV": 0.29, "top_and_bottom_have_opposite_spins": true}, "structure": {"cell": {"a": 7.668, "b": 6.57, "c": 9.851, "beta": 109.73}, "sites": [["Gd", "2e", -0.0088, 0.25, 0.2507], ["H", "2e", 0.3922, 0.25, 0.9645], ["H", "2e", 0.4132, 0.25, 0.74], ["H", "2e", 0.8918, 0.25, 0.7213], ["H", "4f", 0.2193, 0.6283, 0.5536], ["H", "4f", 0.21, 0.6283, 0.0563], ["H", "4f", 0.4567, 0.6135, 0.3478], ["H", "4f", 0.4743, 0.6138, 0.8805], ["C", "2e", 0.0448, 0.25, 0.7574], ["C", "2e", 0.2783, 0.25, 0.1306], ["C", "2e", 0.293, 0.25, 0.5148], ["C", "2e", 0.4425, 0.25, 0.0823], ["C", "2e", 0.4607, 0.25, 0.6471], ["O", "2e", 0.7987, 0.25, 0.3939], ["O", "2e", 0.8037, 0.25, 0.0053], ["O", "4f", 0.1266, 0.0813, 0.7769], ["O", "4f", 0.207, 0.0834, 0.1519], ["O", "4f", 0.2201, 0.0835, 0.457]], "relaxed_in": "r²SCAN+rVV10", "starting_structure": "a measured one from the Crystallography Open Database"}, "ground_state": {"method": "r²SCAN+rVV10", "program": "our DFT code", "energy_above_hull_meV_per_atom": 74, "magnetic_order": "ferromagnetic", "kind_of_order_is_decided_in_this_method": false}, "notes_on_the_results": {"notes": ["The remaining notes are on the crystal's structure and ground state.", "Its volume ends 5% smaller than in the measured structure from which it began. The calculation leaves out thermal and zero-point expansion.", "The magnetic order is undecided, since the lowest states are too close to rank with confidence."]}, "run_times": {"this_property": ["Our DFT code, r²SCAN+rVV10 single point with density of states (50 atoms, 48 k-points, 432-point k-mesh for the density of states, spin-polarised): 2.8 min on 16 vCPUs (AMD EPYC)."]}}